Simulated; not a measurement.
{"material": "amorphous Si₁₁As₆Se₈₃", "nominal_atomic_percent": {"As": 6.0, "Se": 83.0, "Si": 11.0}, "how_its_cells_were_made": "A learned potential (a NEP) cooled 6 melts of about 100 atoms (starting temperature 1200 K) at 0.7 K/ps, under 0.3 GPa, and another, PET-MAD, annealed them. VASP, in r²SCAN+rVV10 without spin, then relaxed each glass's atoms and volume at 0 K. The melts were cooled under a load, which was chosen to bring six trial glasses near their measured densities. So fast a quench leaves more disorder than a real glass has, and the composition may really crystallise or unmix.", "cell": "Number 6 of 6. One cell's values scatter about the glass's.", "atoms_in_the_cell": {"As": 6, "Se": 83, "Si": 11}, "structure": {"method": "A learned potential's quench, last relaxed in r²SCAN+rVV10 by our DFT code.", "cubic_cell_side_angstrom": 14.608, "positions_angstrom": {"As": [[5.61, 0.82, 11.4], [3.27, 7.66, 11.11], [11.84, 0.07, 6.44], [3.66, 3.4, 12.56], [9.32, 7.18, 6.83], [0.39, 0.82, 14.51]], "Se": [[4.14, 7.31, 8.92], [14.41, 8.27, 4.4], [6.0, 1.91, 3.95], [8.19, 3.84, 7.95], [12.98, 13.27, 10.38], [11.38, 2.39, 0.37], [9.63, 8.91, 8.52], [7.35, 3.56, 10.1], [13.31, 13.89, 0.61], [3.37, 8.06, 3.56], [2.24, 3.99, 14.42], [6.38, 10.98, 7.94], [10.6, 12.44, 14.16], [0.9, 1.44, 2.17], [8.36, 0.83, 13.39], [6.29, 4.21, 3.99], [0.48, 11.55, 7.97], [8.68, 12.56, 10.48], [2.09, 13.25, 8.37], [1.32, 2.8, 7.05], [8.67, 5.47, 14.06], [10.19, 0.74, 9.45], [4.83, 9.22, 0.04], [0.19, 1.92, 10.65], [14.09, 7.01, 0.26], [2.03, 2.35, 9.32], [11.72, 1.08, 4.22], [11.49, 1.96, 7.89], [4.88, 13.27, 10.52], [6.89, 12.36, 13.82], [11.51, 0.29, 11.31], [13.44, 2.6, 13.84], [10.69, 5.93, 13.01], [14.12, 5.93, 12.7], [5.28, 2.43, 9.64], [4.04, 1.93, 5.38], [2.99, 5.8, 2.98], [14.57, 10.98, 13.12], [1.25, 11.75, 4.29], [6.84, 7.6, 4.03], [12.36, 8.89, 11.04], [2.87, 2.71, 1.69], [7.31, 5.97, 7.38], [14.37, 7.64, 11.16], [5.28, 6.52, 11.98], [4.83, 7.8, 5.34], [9.89, 2.58, 13.14], [12.57, 4.05, 5.92], [6.67, 1.83, 0.13], [0.95, 6.21, 7.48], [14.24, 0.11, 6.06], [8.25, 8.83, 5.4], [13.27, 8.48, 7.68], [3.21, 12.57, 13.74], [2.35, 8.08, 7.61], [12.51, 11.41, 5.31], [2.17, 12.41, 1.26], [12.43, 7.81, 5.54], [7.13, 14.4, 7.69], [7.13, 9.33, 11.38], [5.95, 3.65, 13.46], [11.4, 5.65, 9.33], [14.35, 4.62, 4.32], [5.96, 12.37, 4.46], [12.39, 5.95, 1.41], [8.52, 10.59, 2.17], [3.5, 1.04, 12.57], [3.62, 13.04, 6.63], [2.58, 4.68, 6.64], [2.94, 14.56, 4.91], [7.72, 7.53, 0.18], [9.79, 2.29, 4.14], [8.47, 14.09, 2.18], [1.43, 9.32, 13.99], [5.08, 5.15, 2.15], [13.59, 4.02, 2.25], [0.35, 14.23, 11.21], [13.36, 10.42, 1.7], [9.26, 12.32, 5.54], [10.61, 4.54, 4.88], [9.62, 5.87, 10.84], [3.64, 10.05, 11.07], [9.99, 10.39, 13.15]], "Si": [[14.42, 12.45, 5.98], [6.74, 12.8, 9.29], [8.09, 12.32, 3.59], [3.34, 10.33, 13.31], [8.64, 12.35, 0.72], [14.59, 12.0, 0.57], [7.15, 12.51, 6.41], [8.07, 11.21, 12.23], [6.25, 8.21, 13.17], [11.59, 7.93, 9.12], [14.02, 10.49, 3.87]]}}, "density": {"method": "The volume that VASP's r²SCAN+rVV10 gave after the learned potential's quench.", "known_error": "It was about 4% under the measured density in 32 chalcogenide glasses and films.", "g_per_cm3": 3.9}, "thermal_conductivity": {"method": "Calculated by the harmonic theory of Allen and Feldman, in r²SCAN+rVV10 without spin, by our plane-wave PAW DFT code. That relaxed the cell's atoms again at its volume, to 0.003 eV/Å, and found its force constants by perturbation theory, at 300 eV and Γ. They were interpolated to 4×4×4 wavevectors, with the long-ranged forces of the Born charges. A mode's diffusivity sums its couplings to the others by the heat flux, and we gave that sum's delta function a Gaussian's standard deviation of 0.39 meV, which is four spacings of the lower half of the modes. The modes have Bose–Einstein statistics, and the structure is frozen at every temperature. Anharmonicity, the long free paths of sound waves, any electrons' heat and a film's interfaces are left out.", "known_error": "It usually reads low, and it failed its check on changes. For about 35 chalcogenide glasses and films at room temperature, it gave a median of about 0.75 of the measured value, and 0.6 to 1.15 for eight in ten. Most bulk selenides read about 0.7, as did Ge₂Sb₂Te₅, the best-measured film, while one laboratory's films and two Te-rich glasses mostly read high. It followed the changes among bulk Ge–Ga–Se glasses, but among like tellurides it did worse than assuming none. Other temperatures are unchecked, and many such glasses soften or crystallise below 600 K.", "at_300_k_w_per_m_k": 0.138, "along_x_y_and_z_at_300_k_w_per_m_k": [0.125, 0.118, 0.172], "by_temperature_w_per_m_k": {"100 K": 0.124, "150 K": 0.131, "200 K": 0.135, "250 K": 0.137, "300 K": 0.138, "400 K": 0.14, "500 K": 0.141, "600 K": 0.141}}, "dielectric_response": {"method": "Perturbation theory in r²SCAN+rVV10 by our DFT code, on one shifted k-point, with the ions' part from the harmonic modes at Γ. One soft mode can dominate that part in a cell.", "known_error": "These weren't checked against measurements, and defect levels in a quenched cell's gap can inflate them. In 99 chalcogenide cells the electronic constant was a median 6% above that of a method in VASP, and the static one 9%.", "electronic_dielectric_constant": 6.09, "static_dielectric_constant": 7.43, "mean_born_charges_e": {"As": 1.5, "Se": -0.43, "Si": 2.4}}, "run_times": ["r²SCAN+rVV10 relaxation, perturbation theory with a field and Allen–Feldman sums in our DFT code (100 atoms): 1,116 s on 16 vCPUs (AMD EPYC)."]}